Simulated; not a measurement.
{"formula": "KBe2B3O7", "space_group": "C2/c", "property": "band gap", "method": {"name": "HSE06, without phonons or spin–orbit coupling, but for the values that name the coupling", "program": "dft"}, "notes": ["HSE06's band edges were sought on its k-mesh, at points where the ground state's bands lie at or near their edges, and where its own levels pointed to a narrower gap. So a place that symmetry doesn't fix is usually taken from those bands, and is only rough.", "Coordinates of k are in the reciprocal axes of the conventional cell."], "structure": {"cell": {"a": 10.395, "b": 8.984, "c": 6.531, "beta": 114.71}, "sites": [["K", "4e", 0, 0.1777, 0.25], ["Be", "8f", 0.1545, 0.2097, 0.843], ["B", "4e", 0, 0.5502, 0.25], ["B", "8f", 0.2485, 0.0193, 0.1836], ["O", "4e", 0, 0.7024, 0.25], ["O", "8f", 0.1142, 0.4661, 0.2643], ["O", "8f", 0.1502, 0.0705, 0.6969], ["O", "8f", 0.2211, 0.1658, 0.1174]], "relaxed_in": "r²SCAN", "starting_structure": "a measured one from the Crystallography Open Database"}, "values": {"band_gap_eV": 7.36, "gap_type": "indirect", "valence_top_at": "near k = (0, 0.5, 0)", "conduction_bottom_at": "Γ", "least_direct_gap_eV": 7.56, "least_direct_gap_at": "Γ", "band_gap_with_spin_orbit_eV": 7.36}, "ground_state": {"method": "r²SCAN", "program": "dft", "energy_above_hull_meV_per_atom": 8, "band_gap_eV": 6.17, "magnetic_order": "none"}, "notes_on_the_results": {"notes": ["Spin–orbit coupling doesn't change the gap in r²SCAN on this structure, and so is taken not to change HSE06's."], "on_the_method": {"known_error": "In our tests on 19 crystals other than halides to which it gave over 6 eV, HSE06 missed the measured gap, mostly an edge of absorption, by 0.65 eV on average, and was usually too narrow."}}, "run_times": {"this_property": ["HSE06 single point with band energies (26 atoms, 3×3×3 k-mesh, bands at 6 k-points): 20 s on 16 vCPUs (AMD EPYC).", "r²SCAN+SOC single point with band energies (26 atoms, 36 k-points, with a search for the band edges over many further k-points): 12 s on 16 vCPUs (AMD EPYC).", "Together these used 8.5 vCPU-minutes.", "Of these, the runs added for a study of the band edges with spin–orbit coupling (methods run: r²SCAN+SOC) used 3.2 vCPU-minutes.", "A calculation may also rest on runs that weren't added for it."]}}